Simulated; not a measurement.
{"film": "amorphous InGaZnO₄ (cooled at 270 K/ps)", "defect": "one added H", "method": "Plane-wave PAW DFT in VASP 6.6.1, with the potentials In_d, Ga_d_GW, Zn, O and H, at 450 eV, in a periodic amorphous cell of about 72 metal atoms, made self-consistent at the one k-point (¼, ¼, ¼). Each run begins with a rough one in PBEsol, which in a charged cell gives a BRMIX warning, as it starts from neutral atoms. Every run is a single point at a structure that r²SCAN relaxed in our DFT code, in a cell that a learned potential had quenched. A defect's structure is a minimum from a search about one site. It needn't be the lowest there, nor its charge the stable one. The cell has one defect for about 100 O, and a uniform background cancels any charge. Its O are matched to the perfect film's by the least movement, which also names any vacant site, and a distance from the defect is from the nearest of that site and its H. The O K edge is the absorption of X-rays by one O's 1s electron, in the dipole approximation, as the mean of three polarisations. The cell is made self-consistent, without spin, with a whole 1s electron or half of one taken from that O and from the cell, in the meta-GGA r²SCAN or LAK. With that density held, the empty levels are found at four special k-points. A line's energy is its level, plus the cost in total energy of the whole hole in the same functional, plus one constant for each method, which puts crystalline ZnO's highest peak at 537.6 eV, the median of seven published spectra, which span 1.1 eV. Lines are Gaussians, 1 eV wide at half height, and there are no vibrations or excitations of a second electron. Everything is for 528 to 548 eV. The edge is where the cross-section first reaches 0.25 Mb, the mean energy is weighted by it, and a peak is a maximum that stands out by 3% of the highest. An initial-state shift is the depth of r²SCAN's 1s level with no hole, less the mean in the perfect cell. For that, the levels of the half of the atoms that lie furthest from the defect are aligned with the perfect cell's. The O is the hydroxyl's, or at a vacancy the one within 4 Å whose level the vacancy changes most, up or down. It's compared with the O at the same site of the perfect film. A film's spectrum would be the mean over all its O. The initial-state shifts aren't corrected for the charged defect's periodic images or background. In, Ga and Zn count as bonded to O within 2.65, 2.35 and 2.5 Å, and to H within 2.45, 2.2 and 2.25, and H to O within 1.3. Sites with no such form, which can be most of them, give no value. Two sites that lead to one form count once, and a quantity is over those that have it in all its methods.", "film's_making": "The film is modelled by 8 cubic, periodic and stoichiometric cells of 168 atoms, with no surface and no hydrogen of their own. A learned potential cooled each from a melt, at 270 K/ps from 1,900 to 700 K, at no pressure. r²SCAN relaxed the cells to zero pressure, though a cube keeps a shear stress of about 1 GPa, and aged them: it put a vacancy (neutral, and +2) or a proton at each O, or a hydride beside each metal atom, relaxed, undid that and relaxed again, and kept any form that was over 0.04 eV lower with no O–O or metal–metal bond. A wider search can still find lower ones. A sputtered or ALD film isn't made so, and its structure may differ.", "known_errors": "At three sites in r²SCAN with a whole hole, a 3×3×3 mesh in place of the four k-points changed the cross-section by 1% on average, and moved the edge and peaks by at most 0.1 eV, though a faint peak can come or go. No larger cell was tried, and no second code has repeated a spectrum.", "lab_check": "Six measured peaks of crystalline β-Ga₂O₃, In₂O₃ and Mg(OH)₂ were compared with our nearest ones. On the scale that we had fixed beforehand, from the highest peaks of ZnO and MgO, r²SCAN's with a whole hole were 1.0 eV off on average, or 30% of the peaks' spacing, which misses our bar of 15%. That matched different peaks of MgO, so after seeing the spectra we set the scale here on ZnO alone. On it the miss is 0.5 eV (15%) with a whole hole in either functional, which is no fresh test. Half a hole does as well on the oxides, but gives no separate first peak in the hydroxide. The heights weren't checked, and we found no measured spectrum of a film like these or of a defect.", "summary_of": "O K edges", "density_g/cm³": 5.75, "cells": 8, "the change from the perfect film in the edge of a hydroxyl's O at charge +1, in eV": {"values": 36, "how_many_of_those_are_of_a_form_that": {"lies over another that a wider search found at its site": 8, "leaves a lasting rearrangement of the film": 10}, "mean": {"r²SCAN, whole hole": 1.88, "r²SCAN, half a hole": 2.06, "LAK, whole hole": 1.95}, "standard_deviation": {"r²SCAN, whole hole": 0.42, "r²SCAN, half a hole": 0.44, "LAK, whole hole": 0.42}, "least": {"r²SCAN, whole hole": 1.22, "r²SCAN, half a hole": 1.33, "LAK, whole hole": 1.08}, "most": {"r²SCAN, whole hole": 2.63, "r²SCAN, half a hole": 2.95, "LAK, whole hole": 2.7}, "mean_by_the_atom's_neighbours,_or_for_a_hydroxyl's_H_by_its_O's": {"In2Zn (7 values)": {"r²SCAN, whole hole": 1.86, "r²SCAN, half a hole": 1.97, "LAK, whole hole": 1.95}, "InGa (4 values)": {"r²SCAN, whole hole": 2.06, "r²SCAN, half a hole": 2.21, "LAK, whole hole": 2.12}, "InGaZn (6 values)": {"r²SCAN, whole hole": 1.87, "r²SCAN, half a hole": 2.08, "LAK, whole hole": 1.95}, "InZn2 (6 values)": {"r²SCAN, whole hole": 1.78, "r²SCAN, half a hole": 2.03, "LAK, whole hole": 1.84}}}, "the change from the perfect film in the mean energy of a hydroxyl's O at charge +1, in eV": {"values": 36, "how_many_of_those_are_of_a_form_that": {"lies over another that a wider search found at its site": 8, "leaves a lasting rearrangement of the film": 10}, "mean": {"r²SCAN, whole hole": 0.9, "r²SCAN, half a hole": 1.34, "LAK, whole hole": 0.91}, "standard_deviation": {"r²SCAN, whole hole": 0.28, "r²SCAN, half a hole": 0.29, "LAK, whole hole": 0.28}, "least": {"r²SCAN, whole hole": 0.32, "r²SCAN, half a hole": 0.76, "LAK, whole hole": 0.34}, "most": {"r²SCAN, whole hole": 1.53, "r²SCAN, half a hole": 2.02, "LAK, whole hole": 1.57}, "mean_by_the_atom's_neighbours,_or_for_a_hydroxyl's_H_by_its_O's": {"In2Zn (7 values)": {"r²SCAN, whole hole": 0.87, "r²SCAN, half a hole": 1.33, "LAK, whole hole": 0.87}, "InGa (4 values)": {"r²SCAN, whole hole": 1.09, "r²SCAN, half a hole": 1.54, "LAK, whole hole": 1.11}, "InGaZn (6 values)": {"r²SCAN, whole hole": 1.14, "r²SCAN, half a hole": 1.56, "LAK, whole hole": 1.17}, "InZn2 (6 values)": {"r²SCAN, whole hole": 0.81, "r²SCAN, half a hole": 1.29, "LAK, whole hole": 0.83}}}, "the edge of a hydroxyl's O at charge +1, in eV": {"values": 36, "how_many_of_those_are_of_a_form_that": {"lies over another that a wider search found at its site": 8, "leaves a lasting rearrangement of the film": 10}, "mean": {"r²SCAN, whole hole": 533.52, "r²SCAN, half a hole": 533.62, "LAK, whole hole": 533.52}, "standard_deviation": {"r²SCAN, whole hole": 0.41, "r²SCAN, half a hole": 0.52, "LAK, whole hole": 0.41}, "least": {"r²SCAN, whole hole": 532.7, "r²SCAN, half a hole": 532.58, "LAK, whole hole": 532.76}, "most": {"r²SCAN, whole hole": 534.27, "r²SCAN, half a hole": 534.59, "LAK, whole hole": 534.23}, "mean_by_the_atom's_neighbours,_or_for_a_hydroxyl's_H_by_its_O's": {"In2Zn (7 values)": {"r²SCAN, whole hole": 533.19, "r²SCAN, half a hole": 533.14, "LAK, whole hole": 533.2}, "InGa (4 values)": {"r²SCAN, whole hole": 533.62, "r²SCAN, half a hole": 533.75, "LAK, whole hole": 533.62}, "InGaZn (6 values)": {"r²SCAN, whole hole": 533.79, "r²SCAN, half a hole": 533.93, "LAK, whole hole": 533.81}, "InZn2 (6 values)": {"r²SCAN, whole hole": 533.42, "r²SCAN, half a hole": 533.5, "LAK, whole hole": 533.38}}}, "the mean energy of a hydroxyl's O at charge +1, in eV": {"values": 36, "how_many_of_those_are_of_a_form_that": {"lies over another that a wider search found at its site": 8, "leaves a lasting rearrangement of the film": 10}, "mean": {"r²SCAN, whole hole": 539.41, "r²SCAN, half a hole": 540.1, "LAK, whole hole": 539.38}, "standard_deviation": {"r²SCAN, whole hole": 0.28, "r²SCAN, half a hole": 0.3, "LAK, whole hole": 0.3}, "least": {"r²SCAN, whole hole": 538.82, "r²SCAN, half a hole": 539.43, "LAK, whole hole": 538.79}, "most": {"r²SCAN, whole hole": 539.99, "r²SCAN, half a hole": 540.7, "LAK, whole hole": 540.02}, "mean_by_the_atom's_neighbours,_or_for_a_hydroxyl's_H_by_its_O's": {"In2Zn (7 values)": {"r²SCAN, whole hole": 539.26, "r²SCAN, half a hole": 539.88, "LAK, whole hole": 539.22}, "InGa (4 values)": {"r²SCAN, whole hole": 539.33, "r²SCAN, half a hole": 540.03, "LAK, whole hole": 539.31}, "InGaZn (6 values)": {"r²SCAN, whole hole": 539.61, "r²SCAN, half a hole": 540.32, "LAK, whole hole": 539.61}, "InZn2 (6 values)": {"r²SCAN, whole hole": 539.39, "r²SCAN, half a hole": 540.09, "LAK, whole hole": 539.36}}}}